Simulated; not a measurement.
{"formula": "CsRb(BF4)2", "space_group": "R-3m", "property": "refractive index and optical absorption", "method": {"name": "r²SCAN by independent particles, moved to HSE06's gap, without excitons, local fields, phonons or spin–orbit coupling", "program": "dft", "known_error": "In our tests on 54 crystals with direct gaps over 1.2 eV, it missed the refractive index measured below the gap by 3% on average, while Abbe numbers were about a quarter too high, and absorption near the edge was often only half the measured."}, "notes": ["The onsets rest on HSE06's gap, which is too narrow in such halides, and leave out excitons, which lower a real edge and so take back part of that error. In our tests on five, that gap lay from 1.5 eV under the measured edge of absorption to 0.3 above it.", "The remaining notes are on the crystal's structure and ground state.", "The gap of a halide in r²SCAN is typically 25 to 35% too narrow, by our tests."], "structure": {"cell": {"a": 5.502, "c": 22.935}, "sites": [["Cs", "3a", 0, 0, 0], ["Rb", "3b", 0, 0, 0.5], ["B", "6c", 0, 0, 0.2407], ["F", "6c", 0, 0, 0.1796], ["F", "18h", 0.1386, 0.8614, 0.2614]], "relaxed_in": "r²SCAN", "starting_structure": "a calculated one, made by putting other elements into a structure from the Materials Project or the Crystallography Open Database and relaxing it with the learned potential PET-OMat"}, "values": {"refractive_index_at_long_wavelengths": 1.37, "electronic_permittivity": 1.87, "refractive_index_at_589_nm": 1.37, "birefringence_at_long_wavelengths": 0.001, "birefringence_at_589_nm": 0.001, "abbe_number": 130, "onset_of_direct_absorption_at_1_per_μm_eV": 10.8, "onset_above_band_gap_eV": 0.7, "onset_of_direct_absorption_at_10_per_μm_eV": 11.34, "direct_absorption_at_589_nm_per_μm": 0, "efficiency_of_an_ideal_solar_cell_0.5_μm_thick_by_direct_absorption_percent": 0.0}, "ground_state": {"method": "r²SCAN", "program": "dft", "energy_above_hull_meV_per_atom": 4, "magnetic_order": "none"}, "notes_on_the_results": {"notes": ["Every transition is moved up by 1.35 eV, which makes the least direct gap 10.10 eV, as in HSE06. That is also its band gap.", "The transition across r²SCAN's least direct gap, at Γ, is weak: its Kane energy 2|p|²/m is 0.05 eV, as a mean over polarisations (0.07 across c and 0.00 along c). That is summed over the 2 transitions within about 0.03 eV of the lowest. The first transition at that point whose mean Kane energy is 1 eV or more lies 0.71 eV higher.", "Direct absorption that is under 1 per μm, but can still matter in a thick piece, begins at the least direct gap of 10.10 eV.", "Some polarisation reaches 1 per μm at 10.79 eV, and at 10.87 eV all of them do, a spread of 0.09 eV. By axis, it is first reached at 10.79 eV across c and 10.87 eV along c.", "Up to 17 eV, the mean ε₂, smoothed by 0.1 eV, has peaks of 1.2 at 13.5 eV and 2.6 at 15.8 eV."]}, "run_times": {"this_property": ["HSE06 single point with band energies (12 atoms, 36 k-points, bands at 2 k-points): 14 s on 16 vCPUs (Intel Xeon).", "r²SCAN single point with independent-particle optics (12 atoms, 108 k-points, 94 bands, k·p interpolation between the k-points): 22 s on 4 vCPUs (AMD EPYC).", "r²SCAN single point with independent-particle optics (12 atoms, 108 k-points, 1 k-point for the optics, 36 empty bands): 6 s on 4 vCPUs (AMD EPYC).", "Together these used 5.6 vCPU-minutes."]}}